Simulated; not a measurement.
{"formula": "Mn2PtTe6", "space_group": "P-31m", "property": "magnetocrystalline anisotropy and orbital moments", "method": {"name": "r²SCAN with spin–orbit coupling, in the projected form, by second variation, summed by tetrahedra", "program": "dft", "known_error": "On 20 ferromagnetic metals in our tests, given their measured structures and orders, it had the measured easy direction for 16 and the anisotropy constant within a factor of two for 10, but another order can reverse its sign. r²SCAN has no unique form for spins that can tilt. On 60 random magnets with small cells, in the DFT code but with smearing, older PAW data and coarser k-meshes, the spin–orbit part in its multicollinear form, which we trust less, differed from the projected form's by a median of 21%, and had the other sign for 6. In the projected form, second variation came within 10% of self-consistent runs for 56 of the 58 of those that had both."}, "notes": ["The anisotropy field is 2K/M, the magnetic hardness is √(K/μ₀M²), and the bound on the energy product is for a coercivity as large as that field.", "With so heavy an element, second variation can be a third off a self-consistent result.", "The anisotropy is for 0 K, and includes the dipolar energy. We haven't tested the orbital moments against measurements.", "The remaining notes are on the crystal's structure and ground state.", "r²SCAN+rVV10 can give a metal moments that are too large, or that the real one lacks, and can choose the wrong order."], "values": {"anisotropy_constant_MJ_per_m3": 3.08, "anisotropy_energy_meV_per_magnetic_atom": 2.3, "easy_axis": "c", "direction_is_clear_of_the_k_point_error": true, "anisotropy_field_T": 24, "magnetic_hardness_parameter": 6.11, "bound_on_the_energy_product_kJ_per_m3": 21, "spin_magnetisation_T": 0.32, "orbital_moments_μB": {"spins along c": {"Mn": 0.051, "Pt": 0.002, "Te": 0.026}, "spins along [1 −1 0]": {"Mn": 0.048, "Pt": -0.009, "Te": 0.022}}}, "structure": {"cell": {"a": 6.888, "c": 5.726}, "sites": [["Mn", "2c", "1/3", "2/3", 0], ["Pt", "1a", 0, 0, 0], ["Te", "6k", 0.3302, 0, 0.2535]], "relaxed_in": "r²SCAN+rVV10", "starting_structure": "a calculated one from the Alexandria database"}, "ground_state": {"method": "r²SCAN+rVV10", "program": "dft", "energy_above_hull_meV_per_atom": 28, "magnetic_order": "ferromagnetic"}, "notes_on_the_results": {"notes": ["Spin–orbit coupling is added to the collinear state by second variation. In r²SCAN the spin moments within atomic spheres are Mn 3.69, Te −0.13 μB.", "The easy axis is c. Spins at right angles to it, along [1 −1 0], cost 2.26 meV per magnetic atom more, so K = 3.08 MJ/m³, to within about 0.06 from the k-points and how they are summed.", "In meV per magnetic atom, the energy along [1 −1 0] less that along c is made of +2.20 from spin–orbit coupling in second variation with smearing, +0.07 from removing the smearing and −0.02 from the dipolar fields between the atoms (without a sample's shape). Half the change in each element's spin–orbit energy is Mn +0.09, Pt +0.24, Te +1.67. That splits what two elements cause together equally between them, and would add up to the first part if second order were exact.", "Orbital moments are means over a site's atoms, projected on orthogonalised (Löwdin) atomic orbitals, in second variation, and positive where parallel to the atom's spin.", "The dipolar part is summed over the spin density of the run without spin–orbit coupling. It leaves out each atom's field on itself, taking an atom to be all the points that lie nearest to it. With touching spheres as the atoms, it would be −0.01 meV per magnetic atom, in place of −0.02.", "In its projected form, r²SCAN sees the spin density only along the direction that is being tested, so a tilt of the spins away from that direction has no exchange field.", "The finest k-mesh has 6,804 points. The directions' energies are summed on it by tetrahedra, which have no smearing but converge more slowly with the k-mesh. The density, the spin and orbital moments and the elements' shares have a Gaussian smearing of 0.1 eV. The PAW data and the cutoff, of 627 eV, are the defaults of the DFT code."]}, "run_times": {"this_property": ["r²SCAN single point (9 atoms, 252 k-points, spin-polarised): 52 s on 4 vCPUs (Intel Xeon).", "NumPy and SciPy, dipolar sum over the spin density: 13 s on 4 vCPUs (Intel Xeon).", "r²SCAN single point with force-theorem magnetic anisotropy, continued from the converged state, 2 runs (9 atoms, 252 k-points, spin-polarised): 5.9 min (2,016-point k-mesh for the non-self-consistent bands) and 11 min (6,804-point k-mesh for the non-self-consistent bands) on 4 vCPUs (Intel Xeon).", "Together these used 71 vCPU-minutes."]}}